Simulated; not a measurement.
{"formula": "CuAg2Au6", "space_group": "C2/m", "property": "Mössbauer parameters", "of": {"nucleus": "197Au"}, "method": {"name": "r²SCAN", "program": "dft", "known_error": "Those of linear gold(I) were 11 to 38% too small, and those of square-planar gold(III) up to 1.9 mm/s off, most of all where the measured one is near zero."}, "notes": ["Spin–orbit coupling is left out, which can move the gradients at and beside Au. In our tests it moved some heavy elements' by next to nothing, and Bi's in Bi₂Se₃ by over half."], "caution": "Some of these results are doubtful; see the notes after them.", "values": {"sites": {"Au1": {"isomer_shift_mm_per_s": null, "quadrupole_splitting_mm_per_s": -0.25, "Vzz_1e21_V_per_m2": -2.37, "asymmetry": 0.17, "Vzz_axis": "along b"}, "Au2": {"isomer_shift_mm_per_s": null, "quadrupole_splitting_mm_per_s": 0.34, "Vzz_1e21_V_per_m2": 3.17, "asymmetry": 0.27, "Vzz_axis": "at 50° to its shortest bond (to Cu)"}, "Au3": {"isomer_shift_mm_per_s": null, "quadrupole_splitting_mm_per_s": -0.64, "Vzz_1e21_V_per_m2": -5.68, "asymmetry": 0.6, "Vzz_axis": "at 88° to its shortest bond (to Cu)"}}}, "structure": {"cell": {"a": 9.095, "b": 4.099, "c": 8.623, "beta": 109.24}, "sites": [["Cu", "2a", 0, 0, 0], ["Ag", "4i", 0.333, 0, 0.4458], ["Au", "4i", 0.0041, 0, 0.6734], ["Au", "4i", 0.3259, 0, 0.1087], ["Au", "4i", 0.3444, 0, 0.7863]], "relaxed_in": "r²SCAN", "starting_structure": "a calculated one from the Alexandria database"}, "ground_state": {"method": "r²SCAN", "program": "dft", "energy_above_hull_meV_per_atom": 18, "magnetic_order": "none"}, "notes_on_the_results": {"notes": ["The parameters are for atoms at rest. Velocities are for the γ ray of 77.3 keV. The splitting has the sign of eQVzz, for the ground level's tabulated quadrupole moment Q of +547 mb (Stone, IAEA, INDC(NDS)-0833, 2021). A site's number counts its element's sites in the structure's order.", "At Au1 the isomer shift comes out as +0.32 mm/s.", "At Au1, a coarser mesh of k-points changes the quadrupole splitting by 0.02 mm/s.", "At Au2 the isomer shift comes out as +0.13 mm/s.", "At Au3 the isomer shift comes out as +0.22 mm/s.", "By Löwdin's projections in the DFT code, Au1's d orbitals hold 9.79 electrons, and dxy + dx²−y² − (dxz + dyz)/2 − dz² is 0.00, with z along the axis of Vzz; Au2's d orbitals hold 9.77 electrons, and dxy + dx²−y² − (dxz + dyz)/2 − dz² is −0.01, with z along the axis of Vzz; Au3's d orbitals hold 9.78 electrons, and dxy + dx²−y² − (dxz + dyz)/2 − dz² is +0.01, with z along the axis of Vzz. These counts move charge from anions to cations, so they compare only between sites with like neighbours, and to about 0.03 electron. A positive imbalance makes Vzz more positive, but uneven p orbitals, which aren't counted, often outweigh it.", "The isomer shift is against a source in Pt, from the density at the nucleus by a straight line that is fitted to the measured shifts of 12 sites. It misses those by nearly a fifth of their range, so the shift isn't given as a value."]}, "run_times": {"this_property": ["r²SCAN single point with electric field gradients (9 atoms, 2,560 k-points): 24 s on 16 vCPUs (AMD EPYC).", "r²SCAN single point with electric field gradients on a coarser k-mesh as a check (9 atoms, 1,512 k-points): 63 s on 16 vCPUs (Intel Xeon).", "r²SCAN single point (9 atoms, 648 k-points): 20 s on 16 vCPUs (AMD EPYC).", "Together these used 29 vCPU-minutes."]}}